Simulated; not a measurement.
{"formula": "FeV(PO4)2", "space_group": "P1", "property": "band gap", "method": {"name": "HSE06, without phonons or spin–orbit coupling", "program": "dft", "known_error": "In our tests on 44 magnetic insulators of 3d metals, HSE06 missed the measured gap, mostly an edge of absorption, by 0.7 eV on average, and was usually too wide."}, "notes": ["The least direct gap is taken within one spin.", "HSE06 can hold up moments and open a false gap in a compound that is really a metal, as many with one d electron or a mixed valence are.", "Coordinates of k are in the reciprocal axes of the conventional cell.", "The remaining notes are on the crystal's structure and ground state.", "r²SCAN+U can choose the wrong magnetic order, or give one to a crystal that really has none.", "With a U, an order of the d orbitals can distort a crystal far more than it really does."], "caution": "The crystal's structure or ground state is in some doubt; see the notes after the results.", "values": {"band_gap_eV": 1.74, "gap_type": "indirect, but nearly direct", "valence_top_at": "zone-boundary point k = (0.5, 0, 0.5)", "conduction_bottom_at": "Γ", "least_direct_gap_eV": 1.75, "least_direct_gap_at": "Γ", "sizes_of_the_largest_moments_within_atomic_spheres_μB": {"Fe": 4.04, "V": 1.51}}, "structure": {"cell": {"a": 8.406, "b": 8.413, "c": 8.484, "alpha": 60.72, "beta": 60.83, "gamma": 61.01}, "sites": [["Fe", "1a", 0, 0, 0], ["Fe", "1a", 0.1442, 0.1418, 0.1458], ["Fe", "1a", 0.5005, 0.4995, 0.5035], ["V", "1a", 0.3576, 0.3589, 0.3606], ["V", "1a", 0.6434, 0.6428, 0.6444], ["V", "1a", 0.8563, 0.8566, 0.8577], ["P", "1a", 0.0409, 0.4586, 0.7521], ["P", "1a", 0.2501, 0.9565, 0.545], ["P", "1a", 0.4592, 0.7487, 0.0416], ["P", "1a", 0.543, 0.2488, 0.9577], ["P", "1a", 0.751, 0.0395, 0.4591], ["P", "1a", 0.9563, 0.5428, 0.2508], ["O", "1a", 0.0467, 0.2624, 0.911], ["O", "1a", 0.0843, 0.935, 0.7407], ["O", "1a", 0.1154, 0.5079, 0.3117], ["O", "1a", 0.1942, 0.9901, 0.3843], ["O", "1a", 0.2378, 0.4514, 0.594], ["O", "1a", 0.2634, 0.9069, 0.0529], ["O", "1a", 0.3067, 0.1168, 0.5153], ["O", "1a", 0.3841, 0.1917, 0.9847], ["O", "1a", 0.4121, 0.7579, 0.5695], ["O", "1a", 0.4517, 0.5861, 0.2356], ["O", "1a", 0.5087, 0.3021, 0.1192], ["O", "1a", 0.5089, 0.6773, 0.8832], ["O", "1a", 0.566, 0.4149, 0.7611], ["O", "1a", 0.5915, 0.2355, 0.4487], ["O", "1a", 0.6173, 0.8211, 0.9981], ["O", "1a", 0.6761, 0.8821, 0.5054], ["O", "1a", 0.7423, 0.0866, 0.9317], ["O", "1a", 0.7575, 0.5639, 0.4139], ["O", "1a", 0.8206, 0.9908, 0.619], ["O", "1a", 0.8848, 0.5078, 0.6759], ["O", "1a", 0.9128, 0.0456, 0.2667], ["O", "1a", 0.9371, 0.7417, 0.0874], ["O", "1a", 0.9884, 0.3841, 0.1919], ["O", "1a", 0.9929, 0.6158, 0.8262]], "relaxed_in": "r²SCAN+U (U = 2.5 eV on Fe and 1 eV on V)", "starting_structure": "a calculated one from the Materials Project"}, "ground_state": {"method": "r²SCAN+U", "program": "dft", "energy_above_hull_meV_per_atom": 18, "band_gap_eV": 0.49, "magnetic_order": "ferrimagnetic", "kind_of_order_is_decided_in_this_method": false}, "notes_on_the_results": {"notes": ["Both edges belong to the minority spin.", "The remaining notes are on the crystal's structure and ground state.", "The crystal's structure is within 0.1 Å of space group R3.", "The crystal's relaxation began in space group R3 with 36 atoms in the primitive cell, and didn't keep that symmetry.", "The magnetic order is undecided, since the lowest states are too close to rank with confidence."]}, "run_times": {"this_property": ["HSE06 single point with band energies (36 atoms, 3×3×3 k-mesh, bands at 9 k-points, spin-polarised): 2.8 min on 32 vCPUs (AMD EPYC)."]}}